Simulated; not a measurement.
{"material": "amorphous Al₂O₃", "defect": "Fe in place of Al", "method": "These results are calculated by density functional theory, in the hybrid HSE06 unless a key names another functional. The film is modelled by 6 periodic cells, with no surface, which were chosen from 8 for a low energy and a wide gap. First the learned potential PET-MAD-S 1.6 quenched them from the melt at about 60 K/ps, with springs to keep hot anions from pairing. r²SCAN then aged each by keeping whichever of over 100 local disturbances lowered it, and r²SCAN+rVV10 relaxed it to zero stress. Plain r²SCAN then relaxed its atoms once more. Each site is a random Al atom of a cell. The film only relaxes about the defect, and isn't melted or annealed with it, so an impurity that was there during growth may be bonded otherwise. Our plane-wave PAW DFT code relaxed each charge at fixed volume and spin, first in r²SCAN (500 eV) from distorted starts and from the neighbouring charges' structures, and then in HSE06 (450 eV) from the best of those, at the k-point (¼, ¼, ¼), with Γ too for the band edges. Spin–orbit coupling and zero-point motion are left out. Charged cells have Kumagai and Oba's correction, and vertical levels that of Gake et al., both in our own code, with the film's dielectric constants from perturbation theory in r²SCAN, at Γ in one to three of its cells.", "known_error": "In our tests, mostly on vacancies, H and main-group guests in oxides and nitrides, a site's thermodynamic level in HSE06 moved by 0.05 eV in VASP at the same structures (root mean square), by 0.2 in a cell four times as large, and by 0.2 with 60% more starts, which moved a mean of six sites by 0.1. Most hardly moved, and a few by 1 eV or more. Those starts moved HSE06's vertical levels by 0.4 eV, and formation energies in both HSE06 and r²SCAN by 0.2, apart from two sites in Si₃N₄. Where we compared them, HSE06's gaps of such cells lay from about 1.5 eV under measured ones (SiO₂ and AlN) to about 1 over (Nb₂O₅), so whether a level near an edge is in a real film's gap isn't settled.", "check_against_measurements": "In HSE06, eleven vertical levels in amorphous oxides were 0.9 eV from measured absorption, photoemission and detrapping energies (root mean square), which misses our bar of 0.6, though an absorption also has the attraction that these leave out. The error in a change was 1.2 eV, against 2.1 for predicting none. HSE06's thermodynamic levels in two silicate glasses failed against redox potentials in melts: under 80% of pairs were in order, and changes were worse than predicting none. A melt compensates each charge and these cells don't, and the errors follow the defect's charge, by about 1 eV for each unit.", "definitions": "A level is the Fermi level at which two relaxed charges are equal in energy, whatever barrier lies between them. A vertical level keeps the atoms of its first charge, and has no attraction between electron and hole. Each method's edges are its own highest filled and lowest empty levels of the same cell with nothing added. They can be tail states, and they and the film's own traps can lie on the miscoordinated atoms that a fast quench leaves. U is the level at which a charge gains an electron less that at which it loses one. It is given only at sites where every carrier is on or beside the defect, and the spin on the Fe changes in both steps with no bond between anions made or broken, so its mean needn't be the difference of the mean levels. A carrier counts as spread if under about half of it lies in a sphere of 15 atoms' volume. So small a cell can't hold a shallow, hydrogen-like state. A state with no unpaired electron is spin-restricted. Each method has its own state of each charge, which is the lowest that it found, except that one with a spread carrier has to be 0.7 eV lower to count, and one with a carrier trapped elsewhere 0.5 eV. Charges that weren't tried can be lower, as the film itself can trap further carriers. A bond is any contact within 0.45 Å of the covalent radii's sum that no third atom bridges at over 80°. Formation energies have the Fermi level at the method's own valence edge, and exchange atoms with bcc Fe and fcc Al. They leave out what the glass itself gained, where undoing the defect shows a gain. If the Fe held all the change, its formal valence would be the charge plus 3. An atom's spin or share is that in its Voronoi cell.", "charges_tried": ["+1", "0", "−1", "−2"], "site": "6 of 6", "place_angstrom": [7.06, 4.31, 7.69], "bonds_of_the_Al_that_was_there_in_r2scan": "O at 1.82, O at 1.83, O at 1.84, O at 1.86, O at 1.88 Å", "the_host_cells_atoms_by_number_of_bonds_in_r2scan": {"Al": {"4": 23, "5": 18, "6": 3}, "O": {"2": 2, "3": 60, "4": 4}}, "structure_before_relaxing_made_from_the_r2scan_host": {"lattice_angstrom": [[10.379, -0.126, -0.168], [-0.122, 10.994, 0.298], [-0.164, 0.294, 10.325]], "positions_angstrom": {"Al1": [9.37, 5.5, 9.98], "Al2": [4.65, 4.14, 8.92], "Al3": [6.24, 9.67, 0.53], "Al4": [5.31, 1.0, 8.33], "Al5": [2.15, 4.43, 6.67], "Al6": [9.16, 10.41, 7.39], "Al7": [10.15, 7.38, 1.06], "Al8": [6.72, 7.25, 6.27], "Al9": [5.57, 5.66, 3.26], "Al10": [0.75, 8.6, 6.04], "Al11": [1.83, 10.7, 7.97], "Al12": [3.55, 9.36, 9.43], "Al13": [1.16, 7.33, 8.89], "Al14": [2.05, 1.73, 5.33], "Al15": [7.47, 1.43, 6.8], "Al16": [10.28, 11.08, 3.56], "Al17": [8.65, 8.2, 3.78], "Al18": [3.04, 5.98, 4.01], "Al19": [3.95, 3.55, 1.84], "Al20": [4.0, 6.62, 7.93], "Al21": [2.92, 0.42, 2.65], "Al22": [7.67, 2.97, 0.29], "Al23": [0.22, 1.63, 0.87], "Al24": [8.01, 4.48, 5.14], "Al25": [8.55, 0.62, 9.44], "Al26": [1.61, 8.7, 3.57], "Al27": [1.1, 4.72, 2.21], "Al28": [7.91, 8.29, 9.04], "Al29": [9.87, 2.8, 3.22], "Al30": [7.86, 5.78, 2.03], "Al31": [0.35, 6.05, 4.68], "Al32": [4.38, 8.55, 2.34], "Al33": [7.7, 0.39, 2.15], "Al34": [0.78, 10.07, 10.88], "Al35": [10.03, 5.36, 7.37], "Al36": [4.69, 3.72, 5.64], "Al37": [6.99, 10.04, 4.84], "Al38": [2.98, 2.4, 10.17], "Al39": [3.97, 9.02, 6.15], "Al40": [5.11, 0.81, 4.88], "Al41": [5.52, 6.89, 0.17], "Al42": [6.58, 2.65, 3.2], "Al43": [0.52, 2.28, 8.1], "O44": [4.55, 5.19, 4.71], "O45": [7.18, 8.22, 4.81], "O46": [6.41, 8.48, 9.95], "O47": [0.77, 9.97, 4.61], "O48": [6.97, 5.53, 6.29], "O49": [1.69, 1.3, 7.05], "O50": [0.57, 3.09, 1.83], "O51": [8.92, 2.34, 10.09], "O52": [8.6, 4.95, 8.4], "O53": [5.81, 9.51, 2.21], "O54": [10.44, 4.52, 3.46], "O55": [5.61, 1.06, 6.58], "O56": [8.2, 3.13, 3.87], "O57": [7.76, 3.13, 6.46], "O58": [5.17, 9.98, 5.28], "O59": [2.89, 7.78, 8.69], "O60": [2.81, 4.63, 2.67], "O61": [3.76, 3.77, 0.11], "O62": [8.71, 7.18, 10.12], "O63": [7.9, 10.87, 6.22], "O64": [0.64, 3.85, 7.33], "O65": [8.39, 4.48, 0.94], "O66": [7.63, 10.67, 0.83], "O67": [3.2, 5.08, 7.87], "O68": [5.5, 3.97, 2.48], "O69": [1.29, 2.3, 9.73], "O70": [0.74, 8.18, -0.24], "O71": [4.92, 7.58, 6.72], "O72": [1.93, 5.6, 5.42], "O73": [5.42, 2.56, 4.56], "O74": [4.33, 7.06, 3.25], "O75": [9.32, 1.2, 2.35], "O76": [6.41, 3.8, 9.38], "O77": [3.05, 9.62, 2.83], "O78": [6.94, 1.99, 1.59], "O79": [3.31, 0.85, 4.36], "O80": [7.06, 1.18, 8.53], "O81": [4.19, 8.06, 0.6], "O82": [9.46, 1.14, 7.66], "O83": [2.98, 3.16, 5.77], "O84": [8.5, 10.0, 3.59], "O85": [2.47, 8.45, 5.41], "O86": [6.21, 6.28, 1.62], "O87": [0.34, 5.85, 1.19], "O88": [2.14, 10.47, 9.74], "O89": [10.05, 7.63, 4.68], "O90": [1.61, 6.89, 3.4], "O91": [10.93, 8.78, 1.91], "O92": [3.58, 1.74, 1.61], "O93": [5.32, 3.91, 7.24], "O94": [10.02, 11.2, 10.48], "O95": [4.12, 2.17, 8.88], "O96": [3.39, 10.0, 7.56], "O97": [0.5, 5.73, 9.14], "O98": [4.87, 10.58, 9.69], "O99": [1.16, 11.48, 2.37], "O100": [6.63, 0.63, 3.67], "O101": [5.1, 6.08, 9.18], "O102": [7.79, 7.94, 7.4], "O103": [0.53, 7.24, 7.24], "O104": [0.4, 9.88, 7.29], "O105": [7.31, 5.49, 3.72], "O106": [0.53, 1.77, 4.43], "O107": [8.49, 9.93, 8.92], "O108": [8.81, 7.24, 2.33], "O109": [9.52, 5.26, 5.68], "Fe110": [7.06, 4.31, 7.69]}}, "gap_in_hse06_ev": 5.28, "gap_in_r2scan_ev": 4.16, "levels": [{"charges": "+1/0", "above_valence_edge_in_hse06_ev": 1.23, "below_conduction_edge_in_hse06_ev": 4.05, "above_valence_edge_in_r2scan_ev": 1.03}, {"charges": "0/−1", "above_valence_edge_in_hse06_ev": 3.99, "below_conduction_edge_in_hse06_ev": 1.29, "above_valence_edge_in_r2scan_ev": 3.38}, {"charges": "−1/−2", "above_valence_edge_in_hse06_ev": 5.87, "below_conduction_edge_in_hse06_ev": -0.59, "above_valence_edge_in_r2scan_ev": 4.96, "notes_on_hse06": ["Here it lies above the conduction edge, so charge −2 is at best metastable.", "Here a carrier lies mainly on the film's atoms beyond the defect's first neighbours at charge −2, in a trap that the film has anyway or that the defect made."]}], "vertical_levels": [{"from_charge": "+1", "to_charge": "0", "above_valence_edge_in_hse06_ev": 2.65, "below_conduction_edge_in_hse06_ev": 2.63}, {"from_charge": "0", "to_charge": "+1", "above_valence_edge_in_hse06_ev": 0.01, "below_conduction_edge_in_hse06_ev": 5.27}, {"from_charge": "0", "to_charge": "−1", "above_valence_edge_in_hse06_ev": 5.18, "below_conduction_edge_in_hse06_ev": 0.09}, {"from_charge": "−1", "to_charge": "0", "above_valence_edge_in_hse06_ev": 2.78, "below_conduction_edge_in_hse06_ev": 2.5}], "u_by_charge_in_hse06_ev": {"0": 2.76}, "states_in_hse06": [{"charge": "+1", "unpaired_electrons": 4, "carriers": "on or beside the defect", "lowest_of_the_charges_tried_at_fermi_levels": "below 1.23 eV", "formation_energy_in_r2scan_ev": 3.4, "correction_included_in_hse06_ev": 0.33, "bonds_of_the_added_Fe": "O at 1.79, O at 1.80, O at 1.85, O at 1.86, O at 1.93 Å", "atoms_with_most_spin": [{"atom": "Fe110", "spin": 3.47}, {"atom": "O57", "spin": 0.2, "from_the_added_atom_angstrom": 1.9, "bonds": "Al at 1.77, Al at 1.90, Fe at 1.93 Å"}, {"atom": "O48", "spin": 0.1, "from_the_added_atom_angstrom": 1.9, "bonds": "Al at 1.78, Fe at 1.85, Al at 1.90 Å"}], "unpaired_electrons_tried_in_either_method": [0, 2, 4], "starts": {"HSE06": 1, "r²SCAN": 10}, "largest_force_ev_per_angstrom": 0.037}, {"charge": "0", "unpaired_electrons": 5, "carriers": "on or beside the defect", "lowest_of_the_charges_tried_at_fermi_levels": "above 1.23 eV and below 3.99 eV", "formation_energy_in_r2scan_ev": 4.43, "bonds_of_the_added_Fe": "O at 1.89, O at 1.93, O at 1.93, O at 1.96, O at 1.99 Å", "atoms_with_most_spin": [{"atom": "Fe110", "spin": 4.25}, {"atom": "O57", "spin": 0.16, "from_the_added_atom_angstrom": 1.9, "bonds": "Al at 1.75, Al at 1.91, Fe at 1.93 Å"}, {"atom": "O52", "spin": 0.13, "from_the_added_atom_angstrom": 1.9, "bonds": "Al at 1.80, Al at 1.81, Fe at 1.89 Å"}, {"atom": "O48", "spin": 0.13, "from_the_added_atom_angstrom": 2.0, "bonds": "Al at 1.74, Al at 1.85, Fe at 1.96 Å"}], "unpaired_electrons_tried_in_either_method": [1, 3, 5], "starts": {"HSE06": 1, "r²SCAN": 11}, "largest_force_ev_per_angstrom": 0.035}, {"charge": "−1", "unpaired_electrons": 4, "carriers": "on or beside the defect", "lowest_of_the_charges_tried_at_fermi_levels": "above 3.99 eV", "formation_energy_in_r2scan_ev": 7.81, "correction_included_in_hse06_ev": 0.16, "bonds_of_the_added_Fe": "O at 1.92, O at 1.98, O at 2.09, O at 2.09, O at 2.09 Å", "atoms_with_most_spin": [{"atom": "Fe110", "spin": 3.65}], "unpaired_electrons_tried_in_either_method": [0, 2, 4], "starts": {"HSE06": 1, "r²SCAN": 12}, "largest_force_ev_per_angstrom": 0.03, "relaxed_positions_of_atoms_that_moved_over_0.15_angstrom": {"O48": [6.87, 5.5, 6.07], "O52": [8.73, 4.92, 8.47], "O57": [7.79, 3.06, 6.26], "O76": [6.22, 3.72, 9.61], "O93": [5.2, 3.82, 7.28]}}, {"charge": "−2", "unpaired_electrons": 3, "carriers": "some trapped elsewhere in the film", "formation_energy_in_r2scan_ev": 12.77, "correction_included_in_hse06_ev": 0.65, "bonds_of_the_added_Fe": "O at 1.92, O at 1.99, O at 2.08, O at 2.09, O at 2.10 Å", "atoms_with_most_spin": [{"atom": "Fe110", "spin": 3.65}, {"atom": "Al21", "spin": -0.2, "from_the_added_atom_angstrom": 7.5, "bonds": "O at 1.75, O at 1.79, O at 1.83, O at 1.89 Å"}, {"atom": "Al38", "spin": -0.15, "from_the_added_atom_angstrom": 5.2, "bonds": "O at 1.75, O at 1.78, O at 1.84, O at 1.86 Å"}, {"atom": "Al34", "spin": -0.1, "from_the_added_atom_angstrom": 7.3, "bonds": "O at 1.73, O at 1.82, O at 1.82, O at 1.83 Å"}], "other_minima": [{"uncorrected_energy_over_this_in_hse06_ev": 0.03, "unpaired_electrons": 5}], "unpaired_electrons_tried_in_either_method": [1, 3, 5], "starts": {"HSE06": 4, "r²SCAN": 16}, "largest_force_ev_per_angstrom": 0.024, "relaxed_positions_of_atoms_that_moved_over_0.15_angstrom": {"Al38": [2.99, 2.26, 10.27], "O48": [6.87, 5.5, 6.08], "O52": [8.75, 4.92, 8.48], "O57": [7.79, 3.06, 6.26], "O76": [6.24, 3.73, 9.6], "O77": [3.07, 9.56, 2.96], "O88": [2.09, 10.44, 9.57], "O92": [3.59, 1.88, 1.76], "O93": [5.21, 3.8, 7.27]}}]}